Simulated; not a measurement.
{"formula": "WSi2", "space_group": "P6_222", "property": "core-level binding energy in X-ray photoemission", "of": {"line": "W 4f7/2"}, "method": {"name": "HSE06 without the valence electrons' spin–orbit coupling, with a core electron taken out of one atom in a supercell of 72 atoms, and the valence electrons relaxed (ΔSCF)", "program": "dft", "known_error": "In our tests without moments, this calculation in HSE06 put 15 measured lines of elements past Ti too low by 0.4 to 2.8 eV, so only differences between one element's crystals should be set against measurements."}, "notes": ["The hole leaves the supercell charged. The DFT code adds 0.07 eV for its periodic images, with the electrons' permittivity of 25.5 to 26.4 that it gives in r²SCAN.", "Counted from the valence band's top, an energy tells as much of that top as of the atom's charge, and a spectrum that is counted from the Fermi level would lie higher.", "The energies are the calculation's own, with no measured line to set their scale. In the supercell, the DFT code's search for a lower state of the electrons was off. Satellites, vibrations and surfaces are left out.", "The remaining notes are on the crystal's structure and ground state.", "A real form can lie above another if it is made at high pressure or temperature. DFT can also misrank two forms, as r²SCAN puts rutile above anatase, and hcp Co above bcc.", "In an intermetallic compound, boride, carbide or silicide of a transition metal, the gap in r²SCAN can be too wide as well as too narrow."], "structure": {"cell": {"a": 4.58, "c": 6.609}, "sites": [["W", "3c", 0.5, 0, 0], ["Si", "6i", 0.1636, 0.3272, 0]], "relaxed_in": "r²SCAN", "starting_structure": "a calculated one from the Materials Project"}, "values": {"binding_energy_from_the_valence_band_top_eV": 31.38, "counted_from": "the valence band's top"}, "ground_state": {"method": "r²SCAN", "program": "dft", "energy_above_hull_meV_per_atom": 72, "magnetic_order": "none"}, "notes_on_the_results": {"notes": ["The same calculation in plain r²SCAN gives 32.17 eV. Part of that difference is the core's own, and alike in all of the element's crystals.", "The remaining notes are on the crystal's structure and ground state.", "The crystal lies 72 meV per atom above another structure of this formula, a measured one (COD 1532195) in space group I4/mmm."]}, "run_times": {"this_property": ["HSE06 single point (9 atoms, 144 k-points): 10 s on 16 vCPUs (AMD EPYC).", "r²SCAN DFPT permittivity and Born charges with their ground state (9 atoms, 384 k-points, 1,152-point k-mesh for the density and further k-points of its own for the field's response): 18 s on 16 vCPUs (AMD EPYC).", "pydefect, image-charge correction: 1 s on 4 vCPUs (Intel Xeon).", "HSE06 ΔSCF core-level binding energy from a ground state and a spin-polarised core-hole run (72 atoms, 18 k-points): 31 min on 32 vCPUs (Intel Xeon).", "r²SCAN single point (9 atoms, 144 k-points): 5 s on 4 vCPUs (Intel Xeon).", "r²SCAN ΔSCF core-level binding energy from a ground state and a spin-polarised core-hole run (72 atoms, 18 k-points): 2.2 min on 16 vCPUs (AMD EPYC).", "Together these used 17 vCPU-hours."]}}